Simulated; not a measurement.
{"kind": "the pinning of a ferroelectric domain wall by a point defect", "material": "Hf₀.₅Zr₀.₅O₂ (ordered, in planes that alternate along c)", "phase": "the polar orthorhombic phase (Pca2₁), with its long axis a, its polar and spacer layers of oxygen stacked along b, and its polar axis c. Its non-polar parent is taken as the cubic fluorite", "condition": "on its own relaxed lattice", "wall": "180° wall on (110), with the tetragonal pattern reversed and the polar layers in register", "domains": "B is A under the operation (a,b,−c) about a cation's site of the cubic fluorite. The tetragonal pattern is the oxygen columns' alternating shift along a.", "route": "As the wall moves, the threefold oxygens pass through the cations' plane, into the next tetrahedron along c.", "defect": "Y in place of Hf, with a charge of −1", "site": "at (0.5, 0.5, 0) of the non-polar parent's cell", "method": "Plane-wave PAW DFT at 0 K, with no applied field and no zero-point energy, in our DFT code, whose builds are named with the runs below. The main method is r²SCAN+rVV10, on whose forces the structures were relaxed. The periodic cell has 216 sites and two walls, and is 33 Å long. Its vectors are held at the clean cell's, midway through a step. The defect repeats every 8.9 Å along the wall, one to 74 Å², and every energy is for that area. A uniform background balances its charge, with no correction. Its images make a charged sheet, whose field can attract a wall that is more polarisable than a domain. One wall was put at 4 places, 3.6 Å apart. At each, the defect began on its own site, wherever the switching had carried that, and its diffusion wasn't searched. Deep in a domain the defect lies 10.0 Å or more from either wall. Each time DFT relaxed it, the learned potential PET-MAD then relaxed 11 shaken copies, and DFT tried the lowest other forms that it found, and those from the wall's other places, if any. PET-MAD also relaxed up to 12 starts each time with one nearby oxygen moved by about 1 Å. DFT tried up to three low forms from those, and any like forms from the other places, short of a hop, which lowered none of the structures. A wall's stated distance leaves out any slide or lean of under a fifth of a step. At its lowest place, the host's moves and any empty site count from a clean cell whose wall lies only about there, which can shift them by 0.1 Å or more. A climbing elastic band joins each place to the next. It began on the clean wall's path, and on another too where PET-MAD found a lower one from other orders of the moving rows. The values in r²SCAN, PBEsol, LDA and HSE06 are single points on the main method's structures, stretched to each one's own lattice, which tend to agree better than separate relaxations would. Our DFT code's energies are on a shifted 2×2×1 k-mesh, at a cutoff of 540 eV (510 in HSE06). Its search for lower electronic states was on for each of those points, which were closed shells, without spin.", "numerical_checks": "For 55 cases in AlN, GaN and ZnO, a cell of 1.5 or 2 times the area, with longer columns, changed 54 bindings by 0.012 eV on average (7% of their mean size, and 0.15 eV at most, though some under 0.04 eV rose by half or more), and one by 0.22 eV, or 46% (GaN's N vacancy with a charge of +3, which took another form in the wider cell). But the barrier through the defect, less the clean wall's, fell in 46 of the 47 that have one, on average by about 100% of its mean size, and in nine enough to change its sign. For three defects in PbTiO₃, at 2.25 times the area, those two changes were 27% and 87%. For six at HfO₂'s Pbca wall, at twice the area, they were 7% and 104%, and for a charged vacancy the second changed sign. At another of HfO₂'s (010) walls three bindings fell by 8 to 38%, most for a charged vacancy that had held the wall partway through a step. So barriers, and such bindings, hold only for the cell that is named. Other walls of fluorites, and the niobates, hadn't been compared so. In 16 cases VASP's bindings on the same structures differed by 4% on average. Three times as many shaken copies changed none of 15 defects in AlN, HfO₂ and PbTiO₃ by over 1 meV, but shakes can miss a lower form altogether. Only fluorites can have had such starts, and the method says if they did. ", "series": ["The 180° wall on (110), with the tetragonal pattern reversed and the polar layers in register, moving so that the threefold oxygens pass through the cations' plane, into the next tetrahedron along c, in Hf₀.₅Zr₀.₅O₂ (ordered, in planes that alternate along c), on its own relaxed lattice, with a defect at (0.5, 0.5, 0) of the non-polar parent's cell, in a supercell of 216 sites, changing the defect", "The 180° wall on (110), with the tetragonal pattern reversed and the polar layers in register, moving so that the threefold oxygens pass through the cations' plane, into the next tetrahedron along c, with Y in place of a cation, with a charge of −1, at (0.5, 0.5, 0) of the non-polar parent's cell, in a supercell of 216 sites, changing the crystal"], "lab_check": "No measured wall energy, barrier or binding energy was found for HfO₂ or ZrO₂, so these values are unchecked. Of the first twelve 180° walls calculated in Hf₀.₅Zr₀.₅O₂, the main method's lowest is the one that is locally Pbca, which is the one that has been imaged (PMC8814215). That is a weak test, since earlier calculations agree. A preprint's line scans find more La at two of HfO₂'s walls than in the domains (arXiv:2603.15041), and our mark, set beforehand, was that La paired with a vacancy binds by over 0.05 eV at more than half of the walls. It does so at four of the six that were calculated, one of them by only 0.07 eV, and the other two give no binding, since the vacancy hops. That too is weak, as it tests only a sign, and our rule for telling a hop was settled after those runs.", "doubts": ["Some of these results are doubtful; see the notes after them."], "frame": "The wall lies in the xy plane, with the domain A above it and B below, and a step moves it upwards, so that B grows. From the non-polar parent, A's cations are shifted against its anions towards +x, and B's towards −x, and at a 90° wall both towards +z as well. A row is a line of atoms along x.", "meanings": "The binding energy is how far the lowest of the wall's places lies below the defect deep in the domain that it prefers. It's about zero or negative for a defect that repels the wall. The highest climb is the largest rise from any place to a later one as the wall passes, where steps beyond those calculated are taken to have the clean barrier.", "binding_energy_eV": {"r²SCAN+rVV10": 0.107, "r²SCAN": 0.094, "PBEsol": 0.091, "LDA": 0.106, "HSE06": 0.091}, "energy_deep_in_B_less_that_deep_in_A_eV": {"r²SCAN+rVV10": 0.0, "r²SCAN": 0.001, "PBEsol": 0.0, "LDA": 0.0, "HSE06": 0.0}, "clean_wall's_barrier_eV": {"r²SCAN+rVV10": 0.245, "r²SCAN": 0.262, "PBEsol": 0.256, "LDA": 0.257, "HSE06": 0.283}, "barrier_of_the_step_through_the_defect_upwards_and_downwards_eV": {"r²SCAN+rVV10": [0.183, 0.355], "r²SCAN": [0.219, 0.375], "PBEsol": [0.2, 0.352], "LDA": [0.178, 0.348], "HSE06": [0.253, 0.403]}, "highest_climb_to_pass_the_defect_upwards_and_downwards_eV": {"r²SCAN+rVV10": [0.377, 0.384], "r²SCAN": [0.379, 0.386], "PBEsol": [0.37, 0.384], "LDA": [0.387, 0.401], "HSE06": [0.392, 0.411]}, "agreement": "The methods agree on the sign of the defect's binding energy to the wall, and span 15% of the largest value. The methods agree on the sign of the barrier of the step through the defect, as the mean of its two directions, less the clean wall's, and span 87% of the largest value. The methods agree on the sign of the highest climb to pass the defect, in the harder direction, less the clean wall's barrier, and span 14% of the largest value.", "as_the_wall_passes": {"states": ["defect deep in A", "wall 6.4 Å below the defect", "top of band 1", "wall 2.8 Å below the defect", "top of band 2", "wall 0.9 Å above the defect", "top of band 3", "wall 4.5 Å above the defect", "defect deep in B"], "energies_eV": {"r²SCAN+rVV10": [0.0, 0.038, 0.277, 0.065, 0.248, -0.107, 0.27, 0.021, 0.0], "r²SCAN": [0.0, 0.038, 0.291, 0.062, 0.28, -0.094, 0.285, 0.026, 0.001], "PBEsol": [0.0, 0.037, 0.293, 0.061, 0.261, -0.091, 0.28, 0.022, 0.0], "LDA": [0.0, 0.037, 0.295, 0.064, 0.242, -0.106, 0.281, 0.019, 0.0], "HSE06": [0.0, 0.039, 0.32, 0.059, 0.312, -0.091, 0.301, 0.027, 0.0]}}, "in_r²SCAN+rVV10": {"clean_wall_energy_mJ_per_m2": 163, "single_domain": {"lattice_Å": {"a": 5.251, "b": 5.039, "c": 5.063}, "change_of_polarisation_as_the_wall_passes_by_Berry_phases_µC_per_cm2": 134.4}, "deep_in_A": {"Y in place of Hf": {"distances_to_the_nearest_counter_ions_Å": [2.15, 2.22, 2.26, 2.28, 2.29, 2.33, 2.33, 3.2], "Bader_charge": 2.24}, "furthest_move_of_a_host_atom": "O, by 0.16 Å"}, "deep_in_B": {"Y in place of Hf": {"distances_to_the_nearest_counter_ions_Å": [2.15, 2.22, 2.26, 2.28, 2.29, 2.33, 2.33, 3.2], "Bader_charge": 2.24}, "furthest_move_of_a_host_atom": "O, by 0.16 Å"}, "at_the_lowest_of_the_wall's_places": {"Y in place of Hf": {"distances_to_the_nearest_counter_ions_Å": [2.15, 2.21, 2.23, 2.3, 2.32, 2.34, 2.46, 3.04], "Bader_charge": 2.24}, "furthest_move_of_a_host_atom": "O, by 0.22 Å"}}, "from_the_last_filled_level_to_the_first_empty_one_on_the_k-mesh_deep_in_A_deep_in_B_and_at_the_lowest_place_eV": {"about": "The charged sheet bends the bands across this cell, which can narrow these by 1 eV or more, and in a squat cell its images can widen them. So they're neither the crystal's gap nor a lone defect's level.", "r²SCAN+rVV10": [4.35, 4.38, 4.33], "HSE06": [5.44, 5.46, 5.41], "with_the_walls_and_no_defect": {"r²SCAN+rVV10": 4.6, "HSE06": 5.71}}, "structure_in_r²SCAN+rVV10": {"about": "The atoms within 3.9 Å of the defect at the lowest of the wall's places, in Å from it.", "atoms": ["Y 0.000 0.000 0.000", "O -0.339 -1.923 0.900", "O 0.623 0.758 1.983", "O 1.343 -0.358 -1.745", "O -1.247 1.927 -0.179", "O -1.261 -0.392 -1.903", "O 1.350 1.894 -0.289", "O -2.275 -0.233 0.912", "O 2.900 -0.225 0.877", "O 2.043 -2.683 -0.200", "Zr -2.511 1.702 1.556", "Zr -2.475 1.406 -1.892", "Zr 2.543 1.693 1.582", "Zr 2.576 1.410 -1.914", "O -0.577 1.739 -2.989", "Hf 0.075 -0.239 -3.504", "Hf 0.137 3.533 0.134", "O -0.505 -3.088 -1.684", "Zr -2.335 -2.089 1.685", "Hf 0.106 -3.754 0.158", "Hf 0.093 0.102 3.762", "Zr -2.462 -2.099 -2.055", "Zr 2.741 -2.085 1.686"]}, "notes_on_the_results": {"doubts": ["The clean barrier in this cell is 20% above that of the same wall in its narrowest cell, for equal areas."]}, "run_times": ["r²SCAN+rVV10 relaxation of the unit cell in our DFT code, with starts or steps proposed by the learned potential PET-MAD, and its Berry phases (12 atoms): 55 s on 8 vCPUs (AMD EPYC).", "r²SCAN+rVV10 relaxations and elastic bands of a clean wall in our DFT code, with starts or steps proposed by the learned potential PET-MAD and a rough term for long-range fields (108 atoms): 1,569 s on 16 vCPUs (AMD EPYC).", "r²SCAN+rVV10 single points in our DFT code, with a search for lower electronic states, 3 runs (108 to 216 atoms): 423 to 2,331 s each on 16 vCPUs (AMD EPYC).", "r²SCAN+rVV10 relaxations and elastic bands of the clean wall in the defect's cell, in our DFT code, with starts or steps proposed by the learned potential PET-MAD (216 atoms): 3,221 s on 32 vCPUs (AMD EPYC).", "r²SCAN+rVV10 relaxations of the defect with the wall at one place, in our DFT code, with starts or steps proposed by the learned potential PET-MAD, 6 runs (216 atoms): 297 to 801 s each on 16 vCPUs (AMD EPYC, Intel Xeon).", "r²SCAN+rVV10 relaxations in our DFT code, where the defect's forms at the wall's places differed, from each other's: 6 s on 16 vCPUs (Intel Xeon).", "a search by the learned potential PET-MAD for forms of the defect with one anion moved far, and r²SCAN+rVV10 relaxations in our DFT code of any low ones, 6 runs: 88 to 169 s each on 16 vCPUs (AMD EPYC, Intel Xeon).", "r²SCAN+rVV10 elastic bands of one step of the wall, in our DFT code, with starts or steps proposed by the learned potential PET-MAD, 3 runs (216 atoms): 1,844 to 8,338 s each on 16 vCPUs (AMD EPYC, Intel Xeon).", "r²SCAN relaxation of the unit cell in our DFT code, with starts or steps proposed by the learned potential PET-MAD, and its Berry phases (12 atoms): 61 s on 8 vCPUs (AMD EPYC).", "r²SCAN single points in our DFT code, with a search for lower electronic states, 2 runs (216 atoms): 948 to 2,110 s each on 16 vCPUs (AMD EPYC).", "PBEsol relaxation of the unit cell in our DFT code, with starts or steps proposed by the learned potential PET-MAD, and its Berry phases (12 atoms): 62 s on 8 vCPUs (AMD EPYC).", "PBEsol single points in our DFT code, with a search for lower electronic states, 2 runs (216 atoms): 627 to 1,610 s each on 16 vCPUs (AMD EPYC, Intel Xeon).", "LDA relaxation of the unit cell in our DFT code, with starts or steps proposed by the learned potential PET-MAD, and its Berry phases (12 atoms): 55 s on 8 vCPUs (AMD EPYC).", "LDA single points in our DFT code, with a search for lower electronic states, 2 runs (216 atoms): 319 to 878 s each on 16 vCPUs (Intel Xeon).", "HSE06 relaxation of the unit cell in our DFT code, with starts or steps proposed by the learned potential PET-MAD (12 atoms): 60 s on 8 vCPUs (AMD EPYC).", "HSE06 single points in our DFT code, with a search for lower electronic states (216 atoms): 140 s on one H100.", "HSE06 single points in our DFT code, with a search for lower electronic states (216 atoms): 7,867 s on 32 vCPUs (AMD EPYC)."]}